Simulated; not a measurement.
{"formula": "Zr3N4", "space_group": "R-3m", "property": "electric field gradients and quadrupole couplings", "method": {"name": "r²SCAN", "program": "dft", "known_error": "In our tests on 74 crystals, 83 quadrupole couplings of various elements lay typically 10% from the measured ones, and within 25% four times in five, though small ones can be far off."}, "notes": ["The gradients are for atoms at rest. Vzz is the tensor's principal value of largest size. A coupling is the size of eQVzz/h, for the isotope's tabulated quadrupole moment Q (Stone, IAEA, INDC(NDS)-0833, 2021). A site's number counts its element's sites in the structure's order.", "The remaining notes are on the crystal's structure and ground state.", "The gap in r²SCAN is typically 20 to 30% too narrow, by our tests."], "caution": "The crystal's structure or ground state is in some doubt; see the notes after the results.", "structure": {"cell": {"a": 3.432, "c": 25.365}, "sites": [["Zr", "3a", 0, 0, 0], ["Zr", "6c", 0, 0, 0.222], ["N", "6c", 0, 0, 0.1321], ["N", "6c", 0, 0, 0.3782]], "relaxed_in": "r²SCAN", "starting_structure": "a calculated one from the Materials Project"}, "values": {"sites": {"Zr1": {"Vzz_1e21_V_per_m2": 6.78, "asymmetry": 0.0, "isotope": "91Zr", "quadrupole_coupling_size_MHz": 28.8, "highest_NQR_line_MHz": 8.65}, "Zr2": {"Vzz_1e21_V_per_m2": 11.8, "asymmetry": 0.0, "isotope": "91Zr", "quadrupole_coupling_size_MHz": 50.2, "highest_NQR_line_MHz": 15.0}, "N1": {"Vzz_1e21_V_per_m2": 0.84, "asymmetry": 0.0, "Vzz_axis": "along c (towards a neighbouring Zr)", "isotope": "14N", "quadrupole_coupling_size_MHz": 0.416, "highest_NQR_line_MHz": 0.312}, "N2": {"Vzz_1e21_V_per_m2": -0.62, "asymmetry": 0.0, "Vzz_axis": "along c", "isotope": "14N", "quadrupole_coupling_size_MHz": 0.308, "highest_NQR_line_MHz": 0.231}}}, "ground_state": {"method": "r²SCAN", "program": "dft", "energy_above_hull_meV_per_atom": 51, "magnetic_order": "none"}, "notes_on_the_results": {"notes": ["By Löwdin's projections, N1's p orbital along the axis of Vzz holds 1.40 electrons, and the two across it 1.41 each on average; N2's p orbital along the axis of Vzz holds 1.44 electrons, and the two across it 1.44 each on average. These counts move charge from anions to cations, so they compare only between sites with like neighbours, and to about 0.03 electron. In our tests an imbalance of under 0.2 electron followed the gradient poorly.", "The remaining notes are on the crystal's structure and ground state.", "The crystal lies 51 meV per atom above another structure of this formula, one from the Materials Project in space group Pnma."]}, "run_times": {"this_property": ["r²SCAN single point with electric field gradients (7 atoms, 578 k-points): 6 s on 4 vCPUs (AMD EPYC).", "r²SCAN single point (7 atoms, 578 k-points): 10 s on 4 vCPUs (AMD EPYC).", "Together these used 64 vCPU-seconds."]}}